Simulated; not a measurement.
{"formula": "Ba2Bi2O5", "space_group": "P2_1/c", "property": "point defect", "of": {"defect": "Tm on Bi's site"}, "method": {"name": "r²SCAN supercell at one k-point, searched from several starting structures in PBEsol, corrected for its size, and set against HSE06's band edges, with the 4f electrons of Tm held in the core, as many as Tm³⁺ has", "program": "VASP 6.6.1, with our DFT code for the band edges and the permittivity, and pydefect 0.10.1 for the correction", "known_error": "This sort of defect wasn't checked systematically, but donors' levels deeper than 0.1 eV were 0.4 eV from measured ones on average, and anion vacancies' 0.6 eV; any level at which the 4f shell of Tm gains or loses an electron is missing, and so is any charge that needs one; formation energies were 0.5 eV off for Schottky and Frenkel pairs, nearly all in halides, and a like calculation of neutral oxygen vacancies was 0.8 eV off."}, "notes": ["Charges from +2 to −2 were calculated, in a supercell of 54 atoms whose images lie 9.7 Å apart. There, at one mean-value k-point, away from Γ, VASP relaxed 21 defect structures with PBEsol, and then, with r²SCAN, the best at each charge that the defect held. A relaxation stops, often at its first step in the second functional, once it is predicted to gain under 4 meV more in the first or 8 meV in the second, and that gain is counted. One that runs out of steps may have up to 50 meV left. The size correction (after Kumagai and Oba) uses a static permittivity of 16 to 69 by axis.", "The band edges are HSE06's, by our DFT code, 2.9 eV apart. Aligned by the mean electrostatic potential, HSE06's valence-band top lies 0.47 eV below r²SCAN's, and its conduction-band bottom 0.16 eV above r²SCAN's, whose gap is 2.31 eV with the supercell's settings. These values leave out spin–orbit coupling, which narrows the ground state's gap by 0.12 eV. Unless it is said below, a deep level stays put while those edges move, so its depth changes by that edge's shift.", "An electron that might trap itself beside it wasn't sought. This Tm has no valence electron left to give once the defect's charge is 0, so at +2 the further holes are on the host's atoms, some of which may have formed a new bond. Only the nearest neighbours are listed, so longer bonds may be left out.", "The remaining notes are on the crystal's structure and ground state.", "With spin–orbit coupling a gap in r²SCAN is usually too narrow, so it needn't be nearer the real one than the gap without."], "caution": "Some of these results are doubtful; see the notes after them.", "structure": {"cell": {"a": 7.415, "b": 7.543, "c": 6.167, "beta": 100.4}, "sites": [["Ba", "4e", 0.3664, 0.0759, 0.2243], ["Bi", "4e", 0.1293, 0.6199, 0.2298], ["O", "2a", 0, 0, 0], ["O", "4e", 0.3089, 0.7313, 0.961], ["O", "4e", 0.3138, 0.0874, 0.7567]], "relaxed_in": "r²SCAN", "starting_structure": "a calculated one from the Materials Project"}, "values": {"stable_charges": null, "transition_levels": null, "formation_energy_with_fermi_level_at_valence_band_top_eV": null, "formation_energy_with_fermi_level_in_mid_gap_eV": null}, "ground_state": {"method": "r²SCAN", "program": "our DFT code", "energy_above_hull_meV_per_atom": 0, "magnetic_order": "none"}, "notes_on_the_results": {"notes": ["The defect's levels aren't settled, since at a charge of +2 the whole cell rearranged. Started from the same rearrangement, the perfect supercell gains nothing that matters in PBEsol, so the rearrangement is the defect's own, and reaches too far for this cell.", "The study goes on without counting those runs of the defect, so none of the numbers below is settled. As the Fermi level rises through the gap, the defect's charge goes from +2 to +1, then 0. (+2/+1) isn't settled: it comes out 0.22 eV above the valence-band top and 2.72 eV below the conduction-band bottom, but would move towards the trapped hole's level by as much as that one is too deep. The crossing (+2/0) doesn't depend on that, and lies 0.32 eV above the valence-band top. (+1/0) lies 0.43 eV above the valence-band top and 2.51 eV below the conduction-band bottom: its hole traps itself on and around one O (one with 2 Ba and 2 Bi neighbours). That comes from the closed shell's own orbital, counted from the band edge, which avoids the self-interaction that spreads such a carrier. This level moves with that edge, so HSE06's shift is no part of its depth. In our tests a carrier that spreads this far over its neighbours came out 0.2 to 0.3 eV too deep in a cell of the usual size. This study doesn't try the perfect crystal, which may trap a hole as deeply by itself.", "At a charge of 0, it has 5 O at 2.07 to 2.40 Å, where Bi had 4 O at 2.06 to 2.45 Å, and one O atom has moved 0.8 Å towards the defect's site. At a charge of +2, it has 5 O at 2.03 to 2.24 Å, where Bi had 4 O at 2.06 to 2.45 Å, and lies 0.5 Å off the site, and one O atom has moved 1.0 Å off its site. At a charge of +1 the defect has the trapped hole. 31% of its orbital is on one O, with 26% in all on two Bi and 22% in all on two more O, up to 4.6 Å away. The first O's 2 bonds to Bi, of 2.23 to 2.31 Å, change by between −0.06 and +0.12 Å, and its 2 bonds to Ba, of 2.88 Å, lengthen by between 0.04 and 0.10 Å. Farther out, one O at 4.70 Å moves most, by 0.19 Å.", "Formation energy, not settled: 0.96 eV with the Fermi level in mid-gap (0.32 eV at the valence-band top and 0.96 eV at the conduction-band bottom), under the conditions of growth that favour the defect most, with chemical potentials, counted from the elements at 0 K, of −6.29 eV for Tm and 0.00 eV for Bi, in equilibrium with solid Ba₃Bi₂O₆ (structure by analogy) and solid Ba₃Tm₄O₉ from our own calculations.", "At a charge of +1 the defect can capture an electron from the conduction-band bottom, which frees 2.51 eV. Its luminescence isn't settled, since its levels aren't, so these numbers are only for information. The atoms then move, by 3.6 amu^½ Å in mass-weighted distance, and give 0.58 eV to phonons, so the emission peaks at 1.92 eV. Of that relaxation, 0.24 eV is the correction for the cell's size, mostly for the ions' polarisation beyond it. The motion and its forces are only those within the cell. By the forces that set off that motion, the phonons' mean energy is 46 meV, and so the Huang–Rhys factor is 13. That makes the band 0.39 eV wide at half its height in the cold, and 0.46 eV at 300 K. The two states' parabolas cross 1.6 eV up, which is the classical barrier to capture without light. Any error in HSE06's gap passes into these energies.", "At a charge of +2 at least one starting structure didn't settle, or rearranged the whole cell, and is left out. The 4f electrons of Tm are held in the core, so any band edge, level or trapping that they would bring is left out.", "These further numbers aren't settled. Another state at a charge of +2 isn't counted, since the whole cell rearranged. If it is counted, then by r²SCAN's own states, at +2 and 0, without the trapped one, (+2/0) lies 0.74 eV above the valence-band top.", "The remaining notes are on the crystal's structure and ground state.", "Learned potentials relaxed some other structures of this formula and put them higher, and DFT didn't calculate them, so one may still be lower.", "Without spin–orbit coupling, a wide gap in r²SCAN of an oxide of Bi is typically within about 10% of the measured edge of absorption."]}, "run_times": {"this_property": ["Our DFT code, r²SCAN single point (18 atoms, 36 k-points): 12 s on 4 vCPUs (AMD EPYC).", "Our DFT code, HSE06 single point with band energies (18 atoms, 36 k-points, bands at 6 k-points): 2.6 min on 16 vCPUs (AMD EPYC).", "Our DFT code, r²SCAN single point with band energies (18 atoms, 60 k-points, bands at 4 k-points): 21 s on 4 vCPUs (AMD EPYC).", "Our DFT code, r²SCAN DFPT Γ-point phonons, permittivity and Born charges with their ground state (18 atoms, 48 k-points, further k-points of its own for the field's response): 74 s on 16 vCPUs (AMD EPYC).", "Our DFT code, r²SCAN DFPT Γ-point phonons with their ground state (18 atoms, 160 k-points): 1.9 min on 16 vCPUs (AMD EPYC).", "pydefect, finite-size charge corrections, 29 runs: 2 to 8 s each on 4 vCPUs (AMD EPYC), summing to 1.7 min.", "Its runs, timed or not, include those on the perfect crystal, and any on an element, but not those behind its hull of competing phases."]}}